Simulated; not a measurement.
{"formula": "Rb2BiNpO6", "space_group": "Fm-3m", "property": "band gap", "method": {"name": "HSE06, without phonons or spin–orbit coupling, but for the values that name the coupling", "program": "dft", "known_error": "In our three tests on gaps that end in an empty f level, HSE06 without spin–orbit coupling lay 0 to 1.1 eV above the measured optical gap."}, "notes": ["The change that spin–orbit coupling makes to the gap is from HSE06 made self-consistent with it."], "structure": {"cell": {"a": 8.726}, "sites": [["Rb", "8c", 0.25, 0.25, 0.25], ["Bi", "4a", 0, 0, 0], ["Np", "4b", 0.5, 0.5, 0.5], ["O", "24e", 0.2682, 0, 0]], "relaxed_in": "r²SCAN", "starting_structure": "a calculated one from the Alexandria database"}, "values": {"band_gap_eV": 2.27, "gap_type": "direct", "valence_top_at": "Γ", "conduction_bottom_at": "Γ", "least_direct_gap_eV": 2.27, "band_gap_with_spin_orbit_eV": 1.74, "gap_type_with_spin_orbit": "indirect", "least_direct_gap_with_spin_orbit_eV": 2.07}, "ground_state": {"method": "r²SCAN", "program": "dft", "energy_above_hull_meV_per_atom": 31, "band_gap_eV": 0.86, "band_gap_with_spin_orbit_eV": 0.7, "magnetic_order": "none"}, "notes_on_the_results": {"notes": ["The coupling changes the ground state's gap by at most a third, and on average narrows its direct gaps by under a third of the least one, so the bands are taken not to be inverted by it."]}, "run_times": {"this_property": ["HSE06 single point with band energies (10 atoms, 5×5×5 k-mesh, bands at 4 k-points): 45 s on 16 vCPUs (AMD EPYC).", "HSE06+SOC single point with band energies (10 atoms, 5×5×5 k-mesh, bands at 2 k-points): 4.3 min on 16 vCPUs (AMD EPYC).", "Together these used 81 vCPU-minutes."]}}